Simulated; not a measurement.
{"formula": "RhPt2Zn4", "space_group": "I4/mmm", "property": "relaxed structure and formation energy", "method": {"name": "r²SCAN", "program": "our DFT code", "known_error": "On alloys and other crystals with few anions or none in our tests, it missed measured formation enthalpies by 0.05 eV per atom and volumes by 1.5% on average. Its competing phases and elements may have used any of our builds. Put on one zero, their energies agreed within 0.13 meV per atom in nine of ten, but about one magnetic run in fifty ended in another state."}, "notes": ["The values with spin–orbit coupling rest on a further run, with no atom moved. All the others leave it out. In our tests on six compounds, our DFT code and VASP differed by 0.01 eV per atom on average in the coupling's effect on the formation energy.", "The hull is built from a list of measured and predicted phases of these elements, in the same method. Most of those were relaxed by a learned potential and then loosely by DFT, which in a few left the potential's cell as it was.", "In our tests the cohesive energies of 22 transition metals missed by 0.4 eV per atom on average, and a compound carries its elements' errors in proportion.", "The states at the Fermi level are averaged over about 0.1 eV.", "The formation energy is relative to fcc Rh, fcc Pt and hcp Zn.", "Our list of phases has no other structure of this formula, so none was compared."], "values": {"formation_energy_eV_per_atom": -0.517, "energy_above_hull_meV_per_atom": 35, "cohesive_energy_eV_per_atom": 3.76, "band_gap_eV": 0.0, "states_at_fermi_level_per_eV_per_atom": 0.26, "unenhanced_sommerfeld_coefficient_mJ_per_K2_per_mol_of_atoms": 0.62, "density_g_per_cm3": 11.76, "volume_Å3_per_atom": 15.22, "magnetic_order": "none", "formation_energy_with_spin_orbit_eV_per_atom": -0.496, "band_gap_with_spin_orbit_eV": 0.0, "states_at_fermi_level_with_spin_orbit_per_eV_per_atom": 0.27, "dimensions_of_bonding": 3, "is_polar": false, "nearest_neighbours_Å": {"Pt–Zn": 2.59, "Rh–Zn": 2.59}, "neighbours": {"Rh": "8 Zn at 2.59 Å and 4 Pt at 2.92 Å [distorted cuboctahedron]", "Pt": "8 Zn at 2.59 Å and 2 Rh at 2.92 Å", "Zn": "2 Rh at 2.59 Å, 4 Pt at 2.59 Å and 6 Zn (4 at 2.92 and 2 at 3.13 Å)"}, "shortest_distances_of_other_pairs_Å": {"Pt–Pt": 3.13}, "lowest_mixture_of_other_formulas": [{"formula": "RhPtZn2", "space_group": "Fm-3m", "share_of_atoms": 0.498, "formation_energy_eV_per_atom": -0.58, "structure_is_from": "the Materials Project"}, {"formula": "Pt7Zn12", "space_group": "Pbam", "share_of_atoms": 0.438, "formation_energy_eV_per_atom": -0.542, "structure_is_from": "the Materials Project"}, {"formula": "Rh2Zn5", "space_group": "Pbam", "share_of_atoms": 0.065, "formation_energy_eV_per_atom": -0.411, "structure_is_by_analogy": true}], "energy_above_that_mixture_meV_per_atom": 35}, "structure": {"cell": {"a": 5.833, "c": 6.265}, "sites": [["Rh", "2a", 0, 0, 0], ["Pt", "4c", 0, 0.5, 0], ["Zn", "8f", 0.25, 0.25, 0.25]], "relaxed_in": "r²SCAN", "before_relaxation": {"source": "a calculated one from the Alexandria database", "space_group": "I4/mmm", "cell": {"a": 5.817, "c": 6.546}, "sites": [["Rh", "2a", 0, 0, 0], ["Pt", "4c", 0, 0.5, 0], ["Zn", "8f", 0.25, 0.25, 0.25]]}}, "notes_on_the_results": {"notes": ["DFT reaches this structure both by itself and after a learned potential has taken the relaxation's first steps. No distortion of lower symmetry was looked for, except any that an order of spins or orbitals brings, so the crystal may be unstable against one.", "No lower state came from starting with parallel spins."]}, "run_times": {"relaxation_and_ground_state": ["The learned potential PET-MAD, first guess at the structure, which DFT may not use (7 atoms): 13 s on 4 vCPUs (AMD EPYC).", "Our DFT code, r²SCAN single point, 6 runs (7 atoms): from 6 s (7×7×7 k-mesh, light settings) to 13 s (864 k-points) on 4 vCPUs (AMD EPYC), summing to 52 s.", "Our DFT code, r²SCAN relaxation, 3 runs (7 atoms): from 8 s (5×5×5 k-mesh, 4 steps) to 18 s (7×7×7 k-mesh, 10 steps) on 4 vCPUs (AMD EPYC), summing to 35 s.", "Our DFT code, r²SCAN relaxation (7 atoms, 864 k-points, 5 steps): 11 s on 16 vCPUs (AMD EPYC).", "Our DFT code, r²SCAN single point with band energies (7 atoms, 8×8×8 k-mesh, bands at 196 k-points): 20 s on 4 vCPUs (AMD EPYC).", "Our DFT code, r²SCAN single point with density of states (7 atoms, 6×6×6 k-mesh, 12×12×12 k-mesh for the density of states): 12 s on 4 vCPUs (AMD EPYC).", "Our DFT code, r²SCAN+SOC single point with density of states (7 atoms, 6×6×6 k-mesh, 12×12×12 k-mesh for the density of states): 18 s on 16 vCPUs (AMD EPYC).", "Together these used 17 vCPU-minutes."]}}